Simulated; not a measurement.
{"formula": "Y2MgGa", "space_group": "P4/mmm", "property": "plasma frequency and Fermi velocity", "method": {"name": "r²SCAN", "program": "The DFT code and BoltzTraP2 26.3.1", "known_error": "In our tests on 28 metals, its plasma frequencies missed the measured ones by 13% in the median and were mostly too high, most of all in the magnets Fe and FeSn, at 1.7 and 2.6 times the measured."}, "notes": ["BoltzTraP2 interpolated the bands from 495 irreducible k-points. The sums over the Fermi surface are at 300 K, without spin–orbit coupling. The plasma frequency is Drude's, unscreened. All electrons are taken to have one mean free path λ, which isn't calculated. Correlations that make electrons heavier are left out."], "structure": {"cell": {"a": 3.672, "c": 7.395}, "sites": [["Y", "2g", 0, 0, 0.2679], ["Mg", "1c", 0.5, 0.5, 0], ["Ga", "1d", 0.5, 0.5, 0.5]], "relaxed_in": "r²SCAN", "starting_structure": "a calculated one from the Alexandria database"}, "values": {"plasma_frequency_eV": 2.95, "rms_fermi_velocity_1e5_m_per_s": 4.12, "resistivity_times_mean_free_path_1e-16_ohm_m2": 24.9, "lowest_plasma_frequency_eV": 2.94, "highest_plasma_frequency_eV": 2.96, "resistivity_times_mean_free_path_along_best_axis_1e-16_ohm_m2": 24.4, "resistivity_times_mean_free_path_along_worst_axis_1e-16_ohm_m2": 25.8}, "ground_state": {"method": "r²SCAN", "program": "dft", "energy_above_hull_meV_per_atom": 57, "magnetic_order": "none"}, "notes_on_the_results": {"notes": ["The plasma frequency is 2.94 eV in the ab plane and 2.96 along c, with a root mean square of 2.95. On their own k-mesh, these sums have 0.49 states per eV and atom at the Fermi level.", "The resistivity times λ is 24.4 × 10⁻¹⁶ Ω m² in the ab plane and 25.8 along c, with a harmonic mean of 24.9."]}, "run_times": {"this_property": ["r²SCAN single point with band energies, 5 runs (4 atoms, 432 k-points): from 8 s (bands at 90 k-points) to 18 s (bands at 320 k-points) on 4 vCPUs (AMD EPYC), summing to 69 s.", "BoltzTraP2, band interpolation and Boltzmann transport, 3 runs (4 atoms, 5 bands): from 4 s (90 irreducible k-points) to 6 s (495 irreducible k-points) on 4 vCPUs (AMD EPYC), summing to 14 s.", "Together these used 5.5 vCPU-minutes."]}}